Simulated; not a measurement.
{"material": "amorphous B₅₈Si₂₅H₉C₈ at 1.872 g/cm³", "nominal_atomic_percent": {"B": 58.0, "C": 8.0, "H": 9.0, "Si": 25.0}, "how_its_cells_were_made": "Learned potentials (NEPs) cooled 6 melts of about 106 atoms (starting temperature 2300 to 2800 K) at 4.9 to 6.2 K/ps, at the stated density. Of several coolings of each, the amorphous one of lowest energy was annealed by the learned potential PET-MAD. The amorphous ones were 6 from NEP89. VASP, in r²SCAN+rVV10 without spin, then relaxed each glass's atoms at 0 K. Springs hindered gas molecules from forming while it was hot. The density is an input. So fast a quench leaves far more dangling bonds than a real film has, and the composition may really crystallise or unmix.", "cell": "Number 3 of 6. One cell's values scatter about the glass's.", "atoms_in_the_cell": {"B": 62, "C": 8, "H": 10, "Si": 27}, "structure": {"method": "A learned potential's quench, last relaxed in r²SCAN+rVV10 by our DFT code.", "cubic_cell_side_angstrom": 11.083, "positions_angstrom": {"B": [[9.75, 10.04, 3.94], [4.86, 8.92, 1.06], [8.31, 5.0, 0.63], [3.63, 7.35, 4.38], [3.99, 9.37, 3.92], [8.9, 6.27, 1.91], [7.21, 1.8, 6.87], [10.47, 5.49, 2.71], [9.36, 8.31, 4.19], [10.35, 5.34, 4.65], [10.8, 4.0, 1.71], [9.59, 7.78, 0.99], [10.12, 0.57, 3.4], [8.6, 6.61, 0.08], [9.06, 7.09, 7.77], [0.23, 10.34, 3.19], [9.61, 10.44, 7.91], [9.63, 5.33, 10.4], [7.89, 1.46, 9.58], [9.4, 0.56, 1.64], [6.31, 0.73, 9.38], [6.3, 8.88, 2.14], [3.52, 7.82, 1.47], [9.16, 4.48, 2.09], [0.09, 4.72, 0.08], [0.03, 4.48, 6.08], [10.59, 7.08, 3.93], [5.16, 8.16, 4.73], [3.48, 9.49, 2.12], [5.06, 10.13, 2.33], [5.82, 9.46, 3.76], [9.51, 0.81, 8.91], [10.57, 7.64, 7.35], [0.77, 4.08, 8.53], [6.74, 2.21, 8.51], [5.26, 7.24, 1.94], [7.15, 0.16, 6.22], [8.51, 10.13, 6.46], [10.84, 9.13, 8.25], [2.33, 4.51, 8.86], [9.56, 4.89, 8.76], [5.07, 6.61, 3.76], [0.68, 5.46, 1.58], [0.21, 7.76, 0.46], [1.89, 5.13, 0.3], [0.17, 0.71, 2.06], [6.29, 7.76, 3.43], [2.02, 3.56, 3.65], [10.08, 9.1, 6.68], [10.87, 7.01, 2.02], [9.62, 3.85, 0.5], [5.97, 0.82, 7.64], [10.18, 7.09, 10.43], [8.55, 11.03, 3.01], [8.44, 2.35, 8.11], [10.58, 0.34, 0.35], [6.3, 10.28, 8.65], [0.41, 3.64, 4.64], [3.61, 6.64, 2.75], [8.15, 9.42, 8.09], [2.82, 8.19, 3.08], [8.52, 5.45, 5.07]], "C": [[6.9, 9.79, 7.18], [10.51, 1.27, 10.11], [1.26, 4.05, 10.16], [10.63, 4.23, 7.59], [10.0, 7.89, 9.01], [9.38, 9.37, 5.35], [9.09, 3.81, 7.87], [8.44, 8.13, 8.79]], "H": [[6.04, 1.28, 3.89], [3.48, 10.17, 4.64], [5.43, 5.55, 4.18], [5.25, 0.19, 2.05], [6.14, 3.22, 8.74], [6.94, 2.58, 6.01], [5.75, 6.42, 1.23], [5.46, 0.86, 10.21], [7.19, 4.63, 0.46], [4.9, 0.74, 7.11]], "Si": [[0.41, 6.67, 5.87], [8.44, 9.17, 2.08], [0.87, 8.43, 3.25], [6.03, 6.24, 8.03], [9.02, 1.94, 0.09], [2.55, 4.97, 2.24], [7.14, 7.35, 9.91], [0.49, 9.67, 11.04], [9.19, 1.05, 6.7], [2.71, 6.22, 5.84], [3.52, 6.02, 8.07], [5.96, 8.2, 6.61], [2.21, 7.13, 0.03], [8.66, 3.88, 3.95], [2.33, 0.91, 8.65], [8.11, 5.36, 7.02], [0.99, 2.21, 9.91], [3.29, 8.11, 9.19], [2.55, 2.93, 7.65], [10.04, 2.1, 4.74], [8.02, 6.86, 3.68], [1.69, 10.45, 1.77], [1.6, 9.73, 8.92], [5.36, 8.95, 10.1], [6.85, 0.06, 4.22], [0.68, 2.57, 2.69], [2.37, 3.89, 5.51]]}}, "density": {"method": "It's an input.", "g_per_cm3": 1.87}, "pressure": {"method": "The static pressure at that density, in r²SCAN+rVV10 by our DFT code.", "known_error": "It was within 1.5 GPa of VASP's in 19 films. It depends on the quench, and isn't a prediction of a deposited film's stress.", "gpa": -4.4}, "thermal_conductivity": {"method": "Calculated by the harmonic theory of Allen and Feldman, in r²SCAN+rVV10 without spin, by our plane-wave PAW DFT code. That relaxed the cell's atoms again at its volume, to 0.003 eV/Å, and found its force constants by perturbation theory, at 500 eV and the k-point (¼, ¼, ¼). They were interpolated to 4×4×4 wavevectors. The long-ranged forces of the Born charges are left out in this cell, where the filled and empty levels at that k-point, which may be a defect's, lie within 0.5 eV, and the levels there are smeared by 0.05 eV. A mode's diffusivity sums its couplings to the others by the heat flux, and we gave that sum's delta function a Gaussian's standard deviation of 1.7 meV, which is four spacings of the lower half of the modes. The modes have Bose–Einstein statistics, and the structure is frozen at every temperature. Anharmonicity, the long free paths of sound waves, any electrons' heat and a film's interfaces are left out.", "known_error": "It failed its check, and can read far too low. For 17 films of silicon nitride, silicon and carbon at room temperature, it gave a median 0.7 of the measured value, and 0.4 to 1.0 for eight in ten. It told them apart no better than one constant does. Hydrogenated silicon came out at a third of the measured value, and a bulk diamond-like carbon at under a tenth. Three carbon films read 0.8 to 1.5 at room temperature, and 0.4 to 0.9 at 100 K.", "cautions": ["Some of these results are doubtful; see the notes after them."], "at_300_k_w_per_m_k": 0.695, "along_x_y_and_z_at_300_k_w_per_m_k": [0.56, 0.673, 0.852], "by_temperature_w_per_m_k": {"100 K": 0.323, "150 K": 0.474, "200 K": 0.577, "250 K": 0.646, "300 K": 0.695, "400 K": 0.754, "500 K": 0.787, "600 K": 0.806}, "notes_on_the_results": {"cautions": ["In this cell, halving or doubling the Gaussian changes the value at 100 K by 14%."]}}, "run_times": ["r²SCAN+rVV10 relaxation, perturbation theory and Allen–Feldman sums in our DFT code (107 atoms): 425 s on 16 vCPUs (AMD EPYC)."]}